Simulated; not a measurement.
{"formula": "NiCu5Ga2", "space_group": "P4/mmm", "property": "relaxed structure and formation energy", "method": {"name": "r²SCAN", "program": "dft", "known_error": "On alloys and other crystals with few anions or none in our tests, it missed measured formation enthalpies by 0.05 eV per atom and volumes by 1.5% on average. Its competing phases and elements may have used any of our builds. Put on one zero, their energies agreed within 0.13 meV per atom in nine of ten, but about one magnetic run in fifty ended in another state."}, "notes": ["The hull is built from a list of measured and predicted phases of these elements, in the same method. Most of those were relaxed by a learned potential and then loosely by DFT, which in a few left the potential's cell as it was.", "In our tests the cohesive energies of 22 transition metals missed by 0.4 eV per atom on average, and a compound carries its elements' errors in proportion.", "The states at the Fermi level are averaged over about 0.1 eV.", "A label such as Cu1 counts that element's sites, in the structure's order.", "The formation energy is relative to ferromagnetic fcc Ni, fcc Cu and α-Ga."], "caution": "Some of these results are doubtful; see the notes after them.", "structure": {"cell": {"a": 3.572, "c": 7.484}, "sites": [["Ni", "1a", 0, 0, 0], ["Cu", "1d", 0.5, 0.5, 0.5], ["Cu", "4i", 0, 0.5, 0.2491], ["Ga", "1b", 0, 0, 0.5], ["Ga", "1c", 0.5, 0.5, 0]], "relaxed_in": "r²SCAN", "before_relaxation": {"source": "a calculated one from the Open Quantum Materials Database", "space_group": "P4/mmm", "cell": {"a": 4.107, "c": 5.811}, "sites": [["Ni", "1a", 0, 0, 0], ["Cu", "1d", 0.5, 0.5, 0.5], ["Cu", "4i", 0, 0.5, 0.2498], ["Ga", "1b", 0, 0, 0.5], ["Ga", "1c", 0.5, 0.5, 0]]}}, "values": {"formation_energy_eV_per_atom": -0.121, "energy_above_hull_meV_per_atom": 40, "cohesive_energy_eV_per_atom": 3.85, "band_gap_eV": 0.0, "states_at_fermi_level_per_eV_per_atom": 0.37, "unenhanced_sommerfeld_coefficient_mJ_per_K2_per_mol_of_atoms": 0.86, "density_g_per_cm3": 8.97, "volume_Å3_per_atom": 11.94, "magnetic_order": "none", "dimensions_of_bonding": 3, "is_polar": false, "nearest_neighbours_Å": {"Cu–Cu": 2.53, "Cu–Ga": 2.53, "Ni–Ga": 2.53}, "neighbours": {"Ni": "4 Ga at 2.53 Å and 8 Cu at 2.58 Å [cuboctahedron]", "Cu1": "4 Ga at 2.53 Å and 8 Cu at 2.59 Å [cuboctahedron]", "Cu2": "6 Cu (4 at 2.53 and 2 at 2.59 Å), 2 Ni at 2.58 Å and 4 Ga (2 at 2.58 and 2 at 2.59 Å) [cuboctahedron]", "Ga1": "12 Cu (4 at 2.53 and 8 at 2.59 Å) [cuboctahedron]", "Ga2": "4 Ni at 2.53 Å and 8 Cu at 2.58 Å [cuboctahedron]"}, "shortest_distances_of_other_pairs_Å": {"Ni–Ni": 3.57, "Ga–Ga": 3.57}, "lowest_mixture_of_other_formulas": [{"formula": "Cu5Ga", "space_group": "P-62m", "share_of_atoms": 0.375, "formation_energy_eV_per_atom": -0.075, "structure_is_by_analogy": true}, {"formula": "Ni2Ga3", "space_group": "P-3m1", "share_of_atoms": 0.312, "formation_energy_eV_per_atom": -0.426, "structure_is_from": "the Materials Project"}, {"formula": "Cu", "share_of_atoms": 0.312}], "energy_above_that_mixture_meV_per_atom": 40}, "notes_on_the_results": {"notes": ["DFT reaches this structure both by itself and after a learned potential has taken the relaxation's first steps. No distortion of lower symmetry was looked for, except any that an order of spins or orbitals brings, so the crystal may be unstable against one.", "The crystal's relaxation moved far from the starting structure.", "Another structure of this formula, one from Alexandria in space group Pbam, lies 12 meV per atom below the crystal. That structure has a formation energy of −0.133 eV per atom and 11.9 Å³ per atom, and is listed with 16 atoms in its primitive cell. On its own mesh of k-points, that structure's gap is zero in r²SCAN.", "No lower state came from starting with parallel or opposed spins."]}, "run_times": {"relaxation_and_ground_state": ["The learned potential PET-OMat, first guess at the structure, which DFT may not use (8 atoms): 11 s on 4 vCPUs (AMD EPYC).", "r²SCAN single point, 12 runs: from 7 s (8 atoms, 384 k-points, light settings) to 49 s (16 atoms, 200 k-points, spin-polarised, light settings) on 4 vCPUs (Intel Xeon), summing to 4.5 min.", "r²SCAN single point (16 atoms, 192 k-points, spin-polarised, light settings): 29 s on 16 vCPUs (Intel Xeon).", "r²SCAN relaxation, 4 runs (8 atoms): from 21 s (150 k-points, 5 steps) to 46 s (392 k-points, 12 steps) on 4 vCPUs (Intel Xeon), summing to 2.1 min.", "r²SCAN relaxation (8 atoms, 968 k-points, 4 steps): 12 s on 16 vCPUs (Intel Xeon).", "r²SCAN single point with band energies (8 atoms, 486 k-points, bands at 214 k-points): 43 s on 4 vCPUs (Intel Xeon).", "Together these used 41 vCPU-minutes."]}}